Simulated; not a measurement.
{"formula": "Cd2PaPuO8", "space_group": "Cmmm", "property": "effective masses", "method": {"name": "r²SCAN without spin–orbit coupling or phonons, as the bare bands' conductivity masses, averaged over each edge's carriers at 300 K", "program": "The DFT code and BoltzTraP2 26.3.1", "known_error": "We have no test on magnets or on bands as narrow as its electrons', whose masses depend strongly on the functional, and whose real carriers often hop as small polarons."}, "notes": ["A carrier's mass is the harmonic mean over directions.", "The distance to the next band is the least at one k-point, among the states within 0.1 eV of the edge.", "The masses are averaged over magnetic domains.", "The moments are held in their order, which a real crystal may have lost at 300 K. Another order, even of nearly the same energy, can halve or double a heavy mass.", "In reality an actinide's 5f bands are much changed by spin–orbit coupling and by correlation, which are left out, so the figures for any edge that is made of them are only a rough guide.", "The remaining notes are on the crystal's structure and ground state.", "Few compounds of Pa have been made, so a missing competing phase is likelier than usual.", "A partly filled 5f shell has several states in r²SCAN, and a calculation can end in one that is up to 0.1 eV per atom above the lowest, with another gap and another ranking of the magnetic orders.", "r²SCAN puts the filled 5f levels of plutonium too high and the empty ones too low, so the real gap may be much wider than r²SCAN's, as it was by 1.5 to 2 eV in our tests of three dioxides.", "With spin–orbit coupling a gap in r²SCAN is usually too narrow, so it needn't be nearer the real one than the gap without.", "r²SCAN can choose the wrong magnetic order, or give one to a crystal that really has none."], "caution": "Some of these results are doubtful; see the notes after them.", "structure": {"cell": {"a": 6.889, "b": 7.08, "c": 7.047}, "sites": [["Cd", "4k", 0, 0, 0.2496], ["Pa", "2b", 0.5, 0, 0], ["Pu", "2c", 0.5, 0, 0.5], ["O", "4g", 0.2081, 0, 0], ["O", "4h", 0.2239, 0, 0.5], ["O", "8n", 0, 0.3191, 0.2706]], "relaxed_in": "r²SCAN", "starting_structure": "a calculated one from the Alexandria database"}, "values": {"electron_mass_mₑ": 25, "electron_masses_by_direction_mₑ": {"along c": 17, "along a": 32, "along b": 34}, "electron_density_of_states_mass_mₑ": 15, "effective_density_of_conduction_states_at_300_K_per_cm3": 1.4e+21, "distance_to_the_next_conduction_band_of_its_spin_eV": 0.0, "hole_mass_mₑ": 2.0, "hole_masses_by_direction_mₑ": {"along a": 0.78, "along c": 5.8, "along b": 29}, "hole_density_of_states_mass_mₑ": 5.5, "effective_density_of_valence_states_at_300_K_per_cm3": 3.2e+20, "distance_to_the_next_valence_band_of_its_spin_eV": 0.1}, "ground_state": {"method": "r²SCAN", "program": "dft", "energy_above_hull_meV_per_atom": 43, "magnetic_order": "antiferromagnetic"}, "notes_on_the_results": {"notes": ["The gap of these bands, 1.46 eV, is well under HSE06's, 2.53, so their edges may be other states than the real ones, or have other shapes.", "The magnetic cell is twice as large as the crystal's primitive cell. That folds the bands, so the next band can be the same one, brought from another wavevector.", "The remaining notes are on the crystal's structure and ground state.", "The ground state's moments on plutonium are the spins alone, without the orbital moments that spin–orbit coupling brings. The real moments on plutonium, and their order, may be quite different, or they may vanish."]}, "run_times": {"this_property": ["r²SCAN single point with band energies, 6 runs (24 atoms, 128 k-points, spin-polarised): from 33 s (bands at 48 k-points) to 4.1 min (bands at 320 k-points) on 16 vCPUs, summing to 14 min.", "BoltzTraP2, band interpolation and Boltzmann transport (24 atoms, 20 bands, 557 irreducible k-points): 7 s on 4 vCPUs (Intel Xeon).", "Together these used 3.8 vCPU-hours."]}}